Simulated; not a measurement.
{"fragment": "MoOCl2", "formula": "MoOCl2", "face": "Mo₅Si₃(110)", "about": "Part of a network of reactions for the thermal atomic layer deposition of Mo5Si3 on itself. The slab was cut from the crystal at rev-vdW-DF2's lattice (a = 9.661, c = 4.905 Å), and is 6.8 Å thick, with its lowest 39% of atoms held and Si outermost. In rev-vdW-DF2 it had the lowest surface energy of 18 endings of 3 low-index faces that aren't polar, each in its smallest cell, at chemical potentials midway between those of the film's equilibria with its two neighbouring solids. In rev-vdW-DF2's tests of this slab with Cl, CO and an adatom, a finer k-mesh than the energies' moved an energy of adsorption by up to 0.01 eV (0.7%), a wider cell (where the site was the same) by 0.010 eV (0.5%), and more held layers by 0.11 eV (5.8%), where the percentages are of those energies' mean size.", "method": "Plane-wave PAW DFT. rev-vdW-DF2 made the structures and vibrations, from starts that learned potentials proposed, and r²SCAN+rVV10, optB88-vdW and RPBE are single points on those structures. optB88-vdW is close kin to rev-vdW-DF2, so their agreement shows little, and RPBE has no dispersion, so it binds large fragments too weakly. A star marks what is adsorbed. Each fragment is alone in its cell on a clean face, where a film that grows is crowded and rough. Energies are electronic, with no zero-point energy unless they say so. The slab is Mo30Si24, with its lowest 21 atoms held, in a cell of 1.01 nm² by 22.5 Å, with a dipole correction. Its k-mesh is 2×2 shifted for structures and 3×3 for energies, which are extrapolated from a Gaussian smearing of 0.2 eV. Each energy had a search for lower electronic states. rev-vdW-DF2's also tested for a magnet, and the other methods have spin only where it found one. Free molecules and solids were relaxed in rev-vdW-DF2 too, in cells and meshes of their own, and each method has one cutoff for them and the slab. Atoms count as bonded within 1.22 times the sum of their covalent radii plus 0.1 Å, and hollows of different stacking aren't told apart. Wavenumbers are with the slab held still, so by the reduced mass the stretch of a bond to one of its atoms is too low, by up to about half where that atom is much the lighter.", "search": "The learned potential PET-MAD relaxed 112 starts, which were made by docking it at random sites. It then tried 64 changes to the lowest. Another learned potential relaxed 144 more starts. DFT relaxed 2 of the proposed structures.", "known_errors": ["Against 9 binding energies of H, O and small molecules on Ru, Rh and Ir, derived from measurements, the mean absolute error was 0.33 eV (29% of the mean size) in rev-vdW-DF2, 0.49 (43%) in r²SCAN+rVV10, 0.33 (29%) in optB88-vdW and 0.29 (25%) in RPBE. In rev-vdW-DF2, all of them were too strong. RPBE's error is mostly that of NH₃ and two alkanes, which it binds too weakly or not at all. In rev-vdW-DF2, 7 differences between them of over 0.2 eV (0.61 on average) were 25% off, and 100% had the right sign. So rev-vdW-DF2 missed our pass mark (0.2 eV and 25%, with differences under 50% off and 85% right in sign). Trends between faces are barely tested. No measured case had a halogen, a precursor or a large ligand, or was on Mo or a compound.", "In all 26 whole reactions that were checked against tabulated enthalpies (of metal halides, carbonyls and RuO₄), all four methods put the way from the gaseous precursor to the film too far uphill, by a mean 1.6 to 1.9 eV a molecule (47% to 57% of the mean size). Their spread doesn't show this error, and how it's shared among the steps is unknown.", "A random 75 early fragments were searched again, about three times as hard and from another seed. In rev-vdW-DF2 that found a state over 0.1 eV lower (3% of a mean formation energy) in 6 of them, by at most 0.8 eV. The larger ones among them had had about 50 to 65 starts on PET-MAD, where later ones have 112."], "first_starts_that_became_something_else_on_PET-MAD": {"MoOCl* + Cl*": 25, "MoCl2* + O*": 3, "MoO* + 2 Cl*": 2}, "adsorption_energy_eV": {"reaction": "MoOCl2(g) → MoOCl2*", "unpaired_electrons_in_the_gas": 2, "rev-vdW-DF2": -4.05, "r²SCAN+rVV10": -4.14, "optB88-vdW": -3.92, "RPBE": -2.27, "range": "1.87 eV, 52% of their mean size (0.22 eV without RPBE)", "signs": "agree"}, "formation_energy_eV": {"reaction": "Mo(solid) + 2 HCl(g) + H2O(g) → MoOCl2* + 2 H2(g)", "rev-vdW-DF2": -2.98, "r²SCAN+rVV10": -3.18, "optB88-vdW": -3.14, "RPBE": -1.69, "range": "1.49 eV, 54% of their mean size (0.20 eV without RPBE)", "signs": "agree"}, "desorption": {"about": "Whole, by detailed balance with an ideal gas, assuming that every collision sticks with no barrier, on 15 sites a nm². It may react sooner. The adsorbate's atoms vibrate harmonically on a rigid slab, with imaginary modes and those under 50 cm⁻¹ raised to that, which understates the entropy of what is loosely bound.", "°C": [200, 300, 400], "rev-vdW-DF2_zero_point_change_on_adsorbing_eV": 0.05, "free_energy_of_adsorption_at_10_Pa_eV": {"rev-vdW-DF2": [-2.47, -2.16, -1.84], "r²SCAN+rVV10": [-2.56, -2.25, -1.93], "optB88-vdW": [-2.34, -2.02, -1.71], "RPBE": [-0.69, -0.37, -0.06]}, "log10_rate_constant_per_s": {"rev-vdW-DF2": [-22.6, -15.2, -10.1], "r²SCAN+rVV10": [-23.5, -16.0, -10.8], "optB88-vdW": [-21.1, -14.0, -9.1], "RPBE": [-3.6, 0.5, 3.3], "range": [19.9, 16.5, 14.1], "range_without_RPBE": [2.4, 2.0, 1.7]}}, "in_rev-vdW-DF2": {"bonded": "Mo to 3 Mo and 3 Si; Cl to 2 Mo (×2); O to 1 Si", "bonds_to_the_slab_Å": {"Mo1–Si(s)": [2.44, 2.48, 2.59], "Mo1–Mo(s)": [2.83, 2.98, 3.06], "Cl2–Mo(s)": [2.51, 2.67], "Cl3–Mo(s)": [2.5, 2.57], "O4–Si(s)": [1.68]}, "own_bonds_Å": {"Mo1–Cl2": 2.5, "Mo1–Cl3": 2.77, "Mo1–O4": 1.96}, "bader_charge_e": -1.65, "bader_charges_e": {"Mo1": 0.78, "Cl2": -0.57, "Cl3": -0.55, "O4": -1.3}, "work_function_eV": {"clean": 4.92, "with_it": 4.9}, "d_band_centre_of_the_bonded_atoms_when_clean_eV": -0.34, "largest_move_of_a_slab_atom_Å": 0.27, "wavenumbers_cm-1": "113 126 136 161 185 186 202 244 259 272 474 638", "poses_and_their_eV_above_it_on_the_structures_mesh": [["Mo to 3 Mo and 3 Si; Cl to 2 Mo (×2); O to 1 Si", 0.0], ["Mo to 3 Mo and 3 Si; Cl to 2 Mo; O to 2 Mo", 0.03]], "structure_Å": "Mo1 0.00 0.00 0.73; Cl2 -2.42 0.38 1.24; Cl3 0.66 -2.64 1.21; O4 1.75 0.19 1.59; Mo(s) 0.69 0.64 -1.94; Si(s) -1.00 -1.23 -1.11; Mo(s) 1.73 -1.91 -0.92; Mo(s) -1.93 1.56 -0.92; Si(s) 2.43 0.69 0.13; Si(s) 0.49 2.34 0.09; Mo(s) -3.68 -0.45 -0.96; Mo(s) -0.09 -3.82 -0.94"}, "run_times": ["a search for a fragment's poses with the learned potential PET-MAD (58 atoms): 448 s on 16 vCPUs (Intel Xeon).", "relaxations with a learned potential, and not DFT (58 atoms): 14 s on one shared H100.", "rev-vdW-DF2 relaxation of a slab, 3 runs (54 to 58 atoms): 20 to 350 s each on 16 vCPUs (AMD EPYC, Intel Xeon).", "rev-vdW-DF2 single point on a slab, with a search for lower electronic states, 4 runs (54 to 58 atoms): 14 to 343 s each on 16 vCPUs (AMD EPYC, Intel Xeon).", "r²SCAN+rVV10 single point on a slab, with a search for lower electronic states, 2 runs (54 to 58 atoms): 56 to 105 s each on 16 vCPUs (AMD EPYC, Intel Xeon).", "optB88-vdW single point on a slab, with a search for lower electronic states, 2 runs (54 to 58 atoms): 19 to 79 s each on 16 vCPUs (AMD EPYC, Intel Xeon).", "RPBE single point on a slab, with a search for lower electronic states, 2 runs (54 to 58 atoms): 16 to 20 s each on 16 vCPUs (AMD EPYC).", "rev-vdW-DF2 force constants of an adsorbate by finite differences in the DFT code (58 atoms): 229 s on 16 vCPUs (AMD EPYC)."]}